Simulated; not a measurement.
{"material": "P2₁/m MoTe₂(001) on I4₁md TaAs(101)", "family": "joints between two conductors", "design": {"substrate": "TaAs", "film": "MoTe2 P2_1/m", "fit": 1}, "method": "One abrupt interface between two stoichiometric slabs in vacuum, at 0 K, with the film strained to the substrate. Indices are on the axes of each space group's standard setting. Each crystal was relaxed beforehand in r²SCAN+rVV10 in VASP. The learned potential PET-MAD ranked its faces and endings, and with D3 chose the arrangement, and but for magnetic metals and some other magnets set the film's thinning and inner displacements and each slab's far face, which DFT holds as they are. r²SCAN+rVV10 in our DFT code (PAW, 480 eV, dipole correction) relaxed up to 6 Å on each side of the interface, and the same atoms of each slab alone, for up to three pairs of endings. The values are those of the pair with the highest work of separation less the cost of its two cuts, which is the potential's less what the bare slabs gain in DFT.", "check_against_measurements": {"summary": "The works were compared with published values for 30 pairs. The 6 pairs of solid elements, whose values rest on estimated surface energies, were 0.27 J/m² off (root mean square), but the 24 of a metal on a carbide, nitride or boride, mostly measured as liquid drops and then raised by 28% (the median by which the solid metals' calculated surface energies exceed their liquids' measured surface tensions), were 1.3 J/m² too high on average, and their differences hardly beat predicting none (1.15 against 1.26 J/m²). The work functions of 41 faces, nearly all of elements, were 0.31 eV off, and 0.11 eV too low on average. Works between other compounds, and the distance, are unchecked. About a fifth of the library was added after this comparison: most of its magnets, ordered alloys and semimetals, every crystal of over 24 atoms, and those with Pr, Nd or a noble gas.", "properties": {"work of separation": {"bar": "missed, with an error in a change of 1.18 J/m², against a bar of 0.45 and 1.44 for predicting no change", "least_change_taken_as_resolved": "1.45 J/m²"}, "contact potential": {"bar": "missed, with an error in a change of 0.41 eV, against a bar of 0.30 and 0.82 for predicting no change", "least_change_taken_as_resolved": "0.45 eV"}}}, "warnings": ["Nothing tests how far the two crystals would react in time, or whether this interface could be grown. Other faces, endings or oxygen contents can give very different values."], "caution": "Some of these results are doubtful; see the notes after them.", "substrate": {"formula": "TaAs", "space_group": "I4_1md", "lattice_lengths_A": [3.437, 3.437, 11.67], "face": "(101)", "cells_in_the_ending": 1, "outer_planes_before_relaxing": "As, Ta at 0.6 Å, Ta at 1.4 Å, As at 2.5 Å", "on_the_relaxed_bare_face": "each element's outermost atom lies at a depth of 0.0 Å for As and 0.7 Å for Ta", "bare_work_function_eV": 4.67}, "film": {"formula": "MoTe2", "space_group": "P2_1/m", "lattice_lengths_A": [6.331, 3.497, 14.167], "face": "(001)", "cells_in_the_ending": 1, "outer_planes_before_relaxing": "Te, Te at 0.6 Å, Mo₂ at 2.1 Å", "on_the_relaxed_bare_face": "each element's outermost atom lies at a depth of 0.0 Å for Te and 2.0 Å for Mo", "note": "The lattice lengths are the unstrained crystal's, and the bare levels the strained film's.", "bare_work_function_eV": 4.64}, "fit": "2 cells of MoTe₂(001) on 2 of TaAs(101), with [010] along [010], in 41.8 Å² and 56 atoms; the film is strained by −1.7% and −3.9% in the plane and +4.6% along its normal", "values": {"work_of_separation_J_per_m2": 0.9, "shortest_distance_across_A": 2.77, "contact_potential_eV": -0.04}, "standard_errors": {}, "definitions": {"work_of_separation_J_per_m2": "The energy to part the interface into two relaxed slabs, with the film still strained.", "shortest_distance_across_A": "The shortest distance between an atom of the substrate and one of the film.", "contact_potential_eV": "The film's work function less the substrate's, on the bare faces that join."}, "search": ["the learned potential PET-MAD, with D3's dispersion, relaxed 64 placings of 4 pairs of endings, and has a work of separation of 1.20 J/m² for this one", "TaAs ends, before relaxing and in one cell of its face, in As, Ta at 0.6 Å, Ta at 1.4 Å, As at 2.5 Å", "MoTe₂ ends, before relaxing and in one cell of its face, in Te, Te at 0.6 Å, Mo₂ at 2.1 Å"], "other_endings": ["in the same DFT with MoTe₂ ending in another arrangement of the same planes, which ranks 0.04 J/m² behind: contact potential −0.03 eV and work of separation 0.86 J/m², with a bare work function of 4.65 eV for MoTe₂ and Te–As nearest across (its joined cell's furthest atom, of Te, moved 0.50 Å)", "in the same DFT with TaAs ending in As, As at 0.8 Å, Ta at 1.4 Å, Ta at 2.2 Å and MoTe₂ ending in another arrangement of the same planes, which ranks 0.57 J/m² behind: contact potential −0.81 eV and work of separation 0.45 J/m², with a bare work function of 5.46 eV for TaAs, a bare work function of 4.65 eV for MoTe₂ and Te–As nearest across (its joined cell's furthest atom, of Te, moved 0.16 Å)"], "bonding": "shortest distance across 2.77 Å (Te–Ta, the film's atom first); contacts within 1.17 times their covalent radii and 0.7 Å of both atoms' shortest: Te–Ta 9.6 per nm² at 2.77–2.85 Å, Te–As 2.4 per nm² at 2.89 Å", "structure": {"cell_A": [[3.437, 0.0, 0.0], [0.0, 12.166, 0.0], [0.0, 0.0, 40.32]], "symbols": "As Ta Ta As As Ta Ta As As Ta Ta As As Ta Ta As As Ta Ta As As Ta Ta As As Ta Ta As As Ta Ta As Te Te Mo Mo Te Te Te Te Mo Mo Te Te Te Te Mo Mo Te Te Te Te Mo Mo Te Te", "substrate_atoms": 32, "positions_from_the_learned_potential_A": [[1.7, 1.95, 7.14], [0.0, 5.92, 8.44], [3.44, 2.36, 9.1], [1.72, 4.31, 9.62], [1.72, 1.04, 10.59], [3.44, 4.73, 11.61], [0.0, 1.46, 12.47], [1.72, 3.33, 13.0], [1.72, 0.05, 13.82], [3.44, 3.75, 14.88], [0.0, 0.45, 15.76], [1.72, 2.34, 16.25], [0.0, 5.17, 17.05], [3.43, 2.82, 18.14], [1.72, 5.49, 18.92], [1.72, 1.59, 19.57], [3.42, 8.03, 7.14], [1.72, 12.01, 8.44], [1.72, 8.44, 9.1], [0.0, 10.39, 9.62], [3.44, 7.12, 10.59], [1.72, 10.81, 11.61], [1.72, 7.54, 12.47], [0.0, 9.41, 13.0], [0.0, 6.13, 13.82], [1.72, 9.84, 14.95], [1.72, 6.58, 15.71], [0.0, 8.44, 16.34], [1.72, 11.24, 17.2], [1.72, 8.81, 18.27], [0.0, 11.84, 19.09], [0.0, 7.31, 19.59], [1.74, 1.6, 33.18], [0.02, 4.66, 32.66], [0.01, 0.97, 31.2], [1.73, 3.19, 31.01], [1.73, 11.66, 29.56], [0.01, 2.55, 29.02], [0.01, 11.45, 26.2], [1.73, 2.39, 25.21], [1.73, 11.96, 24.18], [0.01, 3.71, 23.47], [0.01, 1.02, 22.38], [1.73, 4.49, 21.52], [1.74, 7.68, 33.18], [0.02, 10.74, 32.66], [0.01, 7.05, 31.2], [1.73, 9.27, 31.01], [1.73, 5.57, 29.56], [0.01, 8.63, 29.02], [0.01, 5.3, 25.65], [1.73, 8.37, 25.41], [1.73, 6.05, 23.74], [0.01, 10.0, 23.95], [0.01, 7.73, 22.43], [1.72, 10.29, 20.64]], "relaxed_positions_A": [[1.7, 1.95, 7.14], [0.0, 5.92, 8.44], [3.44, 2.36, 9.1], [1.72, 4.31, 9.62], [1.72, 1.04, 10.59], [3.44, 4.73, 11.61], [0.0, 1.46, 12.47], [1.72, 3.33, 13.0], [1.72, 0.05, 13.82], [3.44, 3.76, 14.91], [0.0, 0.46, 15.76], [1.72, 2.35, 16.27], [0.0, 5.16, 17.09], [3.44, 2.82, 18.16], [1.72, 5.51, 18.96], [1.72, 1.57, 19.6], [3.42, 8.03, 7.14], [1.72, 12.01, 8.44], [1.72, 8.44, 9.1], [0.0, 10.39, 9.62], [3.44, 7.12, 10.59], [1.72, 10.81, 11.61], [1.72, 7.54, 12.47], [0.0, 9.41, 13.0], [0.0, 6.13, 13.82], [1.72, 9.84, 14.95], [1.72, 6.57, 15.73], [0.0, 8.44, 16.34], [1.72, 11.22, 17.16], [1.72, 8.84, 18.29], [0.0, 11.82, 19.02], [0.0, 7.32, 19.59], [1.73, 1.53, 33.35], [0.01, 4.6, 32.83], [0.01, 0.9, 31.37], [1.72, 3.12, 31.17], [1.72, 11.59, 29.73], [-0.0, 2.48, 29.19], [0.01, 11.45, 26.34], [1.72, 2.46, 25.35], [1.73, 12.03, 24.34], [0.01, 3.76, 23.6], [0.01, 1.03, 22.51], [1.72, 4.44, 21.6], [1.73, 7.62, 33.35], [0.01, 10.68, 32.83], [0.01, 6.98, 31.37], [1.72, 9.2, 31.17], [1.72, 5.51, 29.73], [-0.0, 8.56, 29.19], [0.01, 5.41, 25.73], [1.72, 8.43, 25.36], [1.72, 6.07, 23.78], [0.01, 10.09, 23.99], [0.0, 7.75, 22.44], [1.72, 10.33, 20.62]], "largest_force_eV_per_A": 0.07}, "notes_on_the_results": {"warnings": ["TaAs has few states at its Fermi level, which its faces, strain or doping can therefore move, and it's calculated without spin–orbit coupling.", "MoTe₂ has few states at its Fermi level, which its faces, strain or doping can therefore move, and it's calculated without spin–orbit coupling.", "The crystals have begun to react or mix, and the values include that. These atoms have lost at least half of their shortest bonds to their own crystal, and are bonded to the other: 1 Te of MoTe₂ (from Mo to Ta)."]}, "run_times": ["structure search with the learned potential PET-MAD and D3 (56 atoms): 135 s on 16 vCPUs (AMD EPYC).", "r²SCAN+rVV10 relaxation of a slab in our DFT code, 7 runs (24 to 56 atoms): 53 to 196 s each on 16 vCPUs (AMD EPYC).", "r²SCAN+rVV10 single point of a slab in our DFT code, 3 runs (56 atoms): 150 to 233 s each on 60 vCPUs (AMD EPYC, Intel Xeon).", "r²SCAN+rVV10 single point of a slab in our DFT code, 4 runs (24 to 32 atoms): 42 to 386 s each on 16 vCPUs (AMD EPYC, Intel Xeon)."]}